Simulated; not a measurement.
{"formula": "SrTiO3", "space_group": "Imma", "property": "point defect", "of": {"defect": "interstitial H"}, "method": {"name": "r²SCAN supercell at one k-point, searched from several starting structures in PBEsol, corrected for its size, and set against HSE06's band edges", "program": "VASP 6.6.1, with our DFT code for the band edges and the permittivity, and pydefect 0.10.1 for the correction", "known_error": "Hydrogen's levels were 0.07 eV from measured ones on average in eight semiconductors, though in wide gaps it came out deep where a shallow state is also seen; formation energies were 0.5 eV off for Schottky and Frenkel pairs, nearly all in halides, and a like calculation of neutral oxygen vacancies was 0.8 eV off."}, "notes": ["Only its likeliest places were calculated, so a lower one may have been missed. Only the nearest neighbours are listed, so longer bonds may be left out. In such a compound of Ti, HSE06's gap may be too wide as well as too narrow, and the levels' depths err with it. The edges' error also passes into the formation energies of charged states, and of those with a shallow or localised carrier.", "The remaining notes are on the crystal's structure and ground state.", "The gap in r²SCAN is typically 20 to 30% too narrow, by our tests."], "caution": "Some of these results are doubtful; see the notes after them.", "structure": {"cell": {"a": 5.522, "b": 7.805, "c": 5.53}, "sites": [["Sr", "4e", 0, 0.25, 0.5003], ["Ti", "4a", 0, 0, 0], ["O", "4e", 0, 0.25, 0.0228], ["O", "8g", 0.25, 0.5115, 0.25]], "relaxed_in": "r²SCAN", "starting_structure": "a calculated one from the Open Quantum Materials Database"}, "values": {"host_band_gap_eV": 3.38, "stable_charges": [1, 0], "transition_levels": [{"charges": "+1/0", "above_valence_band_eV": 3.38, "below_conduction_band_eV": 0.0, "kind": "shallow donor"}], "formation_energy_with_fermi_level_at_valence_band_top_eV": {"+1": -1.22, "0": 2.17}, "formation_energy_with_fermi_level_in_mid_gap_eV": 0.48, "growth_for_these_energies": {"favours_the_defect": "most", "chemical_potentials_from_elements_at_0_K_eV": {"H": -0.71}, "in_equilibrium_with": ["H₂ gas at 1000 K and 1 bar"]}}, "ground_state": {"method": "r²SCAN", "program": "our DFT code", "energy_above_hull_meV_per_atom": 0, "magnetic_order": "none"}, "notes_on_the_results": {"notes": ["By its imaginary polar vibration the perfect crystal would distort at 0 K, and these numbers are for the undistorted form.", "Charges from +1 to −1 were calculated, in a supercell of 60 atoms whose images lie 9.6 Å apart. There, at one mean-value k-point, away from Γ, VASP relaxed eleven defect structures with PBEsol, and then, with r²SCAN, the best at each charge that the defect held. A relaxation stops, often at its first step in the second functional, once it is predicted to gain under 4 meV more in the first or 8 meV in the second, and that gain is counted. One that runs out of steps may have up to 50 meV left. The size correction (after Kumagai and Oba) uses a static permittivity taken as over 200. In our DFT code's perturbation theory with r²SCAN a polar vibration is imaginary, at 91i cm⁻¹, so the crystal has no static permittivity of its own, and that vibration is taken as real and very soft.", "Aligned by the mean electrostatic potential, HSE06's valence-band top lies 0.70 eV below r²SCAN's, and its conduction-band bottom 0.40 eV above r²SCAN's, whose gap is 2.28 eV with the supercell's settings. Unless it is said below, a deep level stays put while those edges move, so its depth changes by that edge's shift.", "The level (+1/0) is shallow: no deeper state of its electron was found by a search that began in PBEsol, and a hydrogen-like model with a calculated band mass of 0.85 free-electron masses binds it by under 0.01 eV.", "At a charge of +1, it has 1 O at 0.97 Å.", "With the Fermi level at the valence-band top, the formation energy is 6.39 eV at a charge of −1. By these runs that charge is never stable, and in a larger cell the defect may not keep it.", "H₂ is taken as no richer than at 1000 K and 1 bar, and all else is at 0 K. Steam and hydrogen's other gaseous compounds are counted only as solids at 0 K, so in a crystal that hydrogen reduces easily the true formation energy is higher. With the Fermi level less than 1.22 eV above the valence-band top its energy is below zero, so it would form until it had pushed the Fermi level back.", "The remaining notes are on the crystal's structure and ground state.", "The crystal's relaxation began in space group Pnma with 20 atoms in the primitive cell, and ended within 0.03 Å of the higher symmetry of space group Imma."]}, "run_times": {"this_property": ["Our DFT code, r²SCAN single point, 2 runs (10 atoms): 5 s (4×4×4 k-mesh) and 11 s (300 k-points) on 4 vCPUs (Intel Xeon).", "Our DFT code, HSE06 single point with band energies (10 atoms, 4×4×4 k-mesh, bands at 4 k-points): 26 s on 16 vCPUs (Intel Xeon).", "Our DFT code, r²SCAN single point with band energies (10 atoms, 6×6×6 k-mesh, bands at 4 k-points): 8 s on 4 vCPUs (Intel Xeon).", "Our DFT code, r²SCAN DFPT Γ-point phonons, permittivity and Born charges with their ground state (10 atoms, 5×5×5 k-mesh, further k-points of its own for the field's response): 18 s on 16 vCPUs (AMD EPYC).", "pydefect, finite-size charge corrections, 13 runs: 2 to 3 s each on 4 vCPUs (AMD EPYC), summing to 27 s.", "Its runs, timed or not, include those on the perfect crystal, and any on an element, but not those behind its hull of competing phases."]}}